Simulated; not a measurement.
{"formula": "La3AuAl3Ge2", "space_group": "P-62m", "property": "Bader charges", "method": {"name": "r²SCAN, with Bader's analysis of the density", "program": "our DFT code", "known_error": "In our tests on over 100 crystals, our DFT code's and VASP's mean charges of an element differed by 0.01 e in the median, and by about 0.3 e at most, in perchlorates, where our DFT code's match a calculation with all the electrons."}, "notes": ["A Bader charge is not an oxidation state: in a salt it's usually smaller, and in an alloy it also counts how the atoms share the space.", "Our own script averages the atoms' charges, and gives any maximum of the density on a bond between two like atoms of a non-metal or metalloid to those atoms.", "Electrons between the atoms, as in an electride, count as an atom's unless the density has a maximum there.", "The values leave out spin–orbit coupling."], "structure": {"cell": {"a": 7.389, "c": 4.429}, "sites": [["La", "3f", 0.4146, 0, 0], ["Au", "1a", 0, 0, 0], ["Al", "3g", 0.7762, 0, 0.5], ["Ge", "2d", "1/3", "2/3", 0.5]], "relaxed_in": "r²SCAN", "starting_structure": "a calculated one from the Alexandria database"}, "values": {"mean_charges_e": {"La": 1.36, "Au": -2.53, "Al": 0.54, "Ge": -1.59}, "mean_basin_volumes_Å3": {"La": 22.9, "Au": 32.1, "Al": 16.9, "Ge": 28.9}}, "ground_state": {"method": "r²SCAN", "program": "our DFT code", "energy_above_hull_meV_per_atom": 83, "magnetic_order": "none"}, "run_times": {"this_property": ["Our DFT code, r²SCAN single point with Bader charges (9 atoms, 539 k-points): 27 s on 4 vCPUs (AMD EPYC)."]}}